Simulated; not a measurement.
{"formula": "YBiPdSe3", "space_group": "Cmcm", "property": "Bader charges", "method": {"name": "r²SCAN+rVV10, with Bader's analysis of the density", "program": "our DFT code", "known_error": "In our tests on over 100 crystals, our DFT code's and VASP's mean charges of an element differed by 0.01 e in the median, and by about 0.3 e at most, in perchlorates, where our DFT code's match a calculation with all the electrons."}, "notes": ["A Bader charge is not an oxidation state: in a salt it's usually smaller, and in an alloy it also counts how the atoms share the space.", "Our own script averages the atoms' charges, and gives any maximum of the density on a bond between two like atoms of a non-metal or metalloid to those atoms.", "Electrons between the atoms, as in an electride, count as an atom's unless the density has a maximum there.", "The values leave out spin–orbit coupling."], "caution": "The crystal's structure or ground state is in some doubt; see the notes after the results.", "values": {"mean_charges_e": {"Y": 1.9, "Bi": 0.97, "Pd": -0.21, "Se": -0.89}, "mean_basin_volumes_Å3": {"Y": 14.7, "Bi": 25.8, "Pd": 18.3, "Se": 29.2}}, "structure": {"cell": {"a": 3.961, "b": 13.757, "c": 10.749}, "sites": [["Y", "4a", 0, 0, 0], ["Bi", "4c", 0, 0.1967, 0.25], ["Pd", "4c", 0, 0.5546, 0.25], ["Se", "4c", 0, 0.9256, 0.25], ["Se", "8f", 0, 0.3527, 0.5429]], "relaxed_in": "r²SCAN+rVV10", "starting_structure": "a calculated one from the Open Quantum Materials Database"}, "ground_state": {"method": "r²SCAN+rVV10", "program": "our DFT code", "energy_above_hull_meV_per_atom": 105, "magnetic_order": "none"}, "notes_on_the_results": {"notes": ["The remaining notes are on the crystal's structure and ground state.", "The ground state's bands, in r²SCAN+rVV10, touch or overlap only slightly, and that functional can close a real gap.", "Spin–orbit coupling takes the ground state's density of states at the Fermi level from 0.04 to 0.08 per eV per atom."]}, "run_times": {"this_property": ["Our DFT code, r²SCAN+rVV10 single point with Bader charges (12 atoms, 324 k-points): 23 s on 16 vCPUs (Intel Xeon)."]}}